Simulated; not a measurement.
{"material": "Pnma NiSi(001) on P6₃/mmc Ti₂GaC(0001)", "family": "joints between two conductors", "design": {"substrate": "Ti2GaC", "film": "NiSi", "fit": 1}, "method": "One abrupt interface between two stoichiometric slabs in vacuum, at 0 K, with the film strained to the substrate. Indices are on the axes of each space group's standard setting. Each crystal was relaxed beforehand in r²SCAN+rVV10 in VASP. The learned potential PET-MAD ranked its faces and endings, and with D3 chose the arrangement, and but for magnetic metals and some other magnets set the film's thinning and inner displacements and each slab's far face, which DFT holds as they are. r²SCAN+rVV10 in our DFT code (PAW, 480 eV, dipole correction) relaxed up to 6 Å on each side of the interface, and the same atoms of each slab alone, for up to three pairs of endings. The values are those of the pair with the highest work of separation less the cost of its two cuts, which is the potential's less what the bare slabs gain in DFT.", "check_against_measurements": {"summary": "The works were compared with published values for 30 pairs. The 6 pairs of solid elements, whose values rest on estimated surface energies, were 0.27 J/m² off (root mean square), but the 24 of a metal on a carbide, nitride or boride, mostly measured as liquid drops and then raised by 28% (the median by which the solid metals' calculated surface energies exceed their liquids' measured surface tensions), were 1.3 J/m² too high on average, and their differences hardly beat predicting none (1.15 against 1.26 J/m²). The work functions of 41 faces, nearly all of elements, were 0.31 eV off, and 0.11 eV too low on average. Works between other compounds, and the distance, are unchecked. About a fifth of the library was added after this comparison: most of its magnets, ordered alloys and semimetals, every crystal of over 24 atoms, and those with Pr, Nd or a noble gas.", "properties": {"work of separation": {"bar": "missed, with an error in a change of 1.18 J/m², against a bar of 0.45 and 1.44 for predicting no change", "least_change_taken_as_resolved": "1.45 J/m²"}, "contact potential": {"bar": "missed, with an error in a change of 0.41 eV, against a bar of 0.30 and 0.82 for predicting no change", "least_change_taken_as_resolved": "0.45 eV"}}}, "warnings": ["Nothing tests how far the two crystals would react in time, or whether this interface could be grown. Other faces, endings or oxygen contents can give very different values."], "substrate": {"formula": "Ti2GaC", "space_group": "P6_3/mmc", "lattice_lengths_A": [3.064, 3.064, 13.316], "face": "(0001)", "cells_in_the_ending": 1, "outer_planes_before_relaxing": "Ti, C at 1.1 Å, Ti at 2.3 Å", "on_the_relaxed_bare_face": "each element's outermost atom lies at a depth of 0.0 Å for Ti, 1.1 Å for C and 4.5 Å for Ga", "bare_work_function_eV": 4.83}, "film": {"formula": "NiSi", "space_group": "Pnma", "lattice_lengths_A": [5.109, 3.329, 5.567], "face": "(001)", "cells_in_the_ending": 1, "outer_planes_before_relaxing": "Si, Ni at 0.6 Å, Ni at 1.3 Å, Si at 1.9 Å", "on_the_relaxed_bare_face": "each element's outermost atom lies at a depth of 0.0 Å for Si and 0.7 Å for Ni", "note": "The lattice lengths are the unstrained crystal's, and the bare levels the strained film's.", "bare_work_function_eV": 4.69}, "fit": "5 cells of NiSi(001) on 10 of Ti₂GaC(0001), with [1-20] along [5-4-10], in 81.3 Å² and 180 atoms; the film is strained by −1.0% and −3.4% in the plane and +2.9% along its normal", "values": {"work_of_separation_J_per_m2": 4.35, "shortest_distance_across_A": 2.38, "contact_potential_eV": -0.14}, "standard_errors": {}, "definitions": {"work_of_separation_J_per_m2": "The energy to part the interface into two relaxed slabs, with the film still strained.", "shortest_distance_across_A": "The shortest distance between an atom of the substrate and one of the film.", "contact_potential_eV": "The film's work function less the substrate's, on the bare faces that join."}, "search": ["the learned potential PET-MAD, with D3's dispersion, relaxed 32 placings of 2 pairs of endings, and has a work of separation of 4.74 J/m² for this one", "Ti₂GaC ends, before relaxing and in one cell of its face, in Ti, C at 1.1 Å, Ti at 2.3 Å", "NiSi ends, before relaxing and in one cell of its face, in Si, Ni at 0.6 Å, Ni at 1.3 Å, Si at 1.9 Å"], "other_endings": [], "bonding": "shortest distance across 2.38 Å (Si–Ti, the film's atom first); contacts within 1.17 times their covalent radii and 0.7 Å of both atoms' shortest: Si–Ti 17.2 per nm² at 2.38–2.92 Å, Ni–Ti 18.4 per nm² at 2.53–3.26 Å", "structure": {"cell_A": [[-1.532, 7.961, 0.0], [-9.193, -5.308, 0.0], [0.0, 0.0, 40.32]], "symbols": "Ga Ti C Ti Ga Ti C Ti Ga Ti C Ti Ga Ti C Ti Ga Ti C Ti Ga Ti C Ti Ga Ti C Ti Ga Ti C Ti Ga Ti C Ti Ga Ti C Ti Ga Ti C Ti Ga Ti C Ti Ga Ti C Ti Ga Ti C Ti Ga Ti C Ti Ga Ti C Ti Ga Ti C Ti Ga Ti C Ti Ga Ti C Ti Ga Ti C Ti Si Ni Ni Si Si Ni Ni Si Si Ni Ni Si Si Ni Ni Si Si Ni Ni Si Si Ni Ni Si Si Ni Ni Si Si Ni Ni Si Si Ni Ni Si Si Ni Ni Si Si Ni Ni Si Si Ni Ni Si Si Ni Ni Si Si Ni Ni Si Si Ni Ni Si Si Ni Ni Si Si Ni Ni Si Si Ni Ni Si Si Ni Ni Si Si Ni Ni Si Si Ni Ni Si Si Ni Ni Si Si Ni Ni Si Si Ni Ni Si Si Ni Ni Si", "substrate_atoms": 80, "positions_from_the_learned_potential_A": [[-7.66, -0.89, 7.16], [-6.13, -1.77, 9.29], [-7.66, -2.65, 10.45], [-7.66, -0.88, 11.59], [-6.13, -1.77, 13.74], [-7.65, -0.89, 15.9], [-7.65, -2.67, 17.02], [-6.17, -1.76, 18.22], [-9.19, 1.77, 7.16], [-7.66, 0.88, 9.29], [-9.2, -0.0, 10.45], [-9.2, 1.77, 11.59], [-7.66, 0.88, 13.74], [-9.18, 1.77, 15.93], [-9.18, -0.02, 17.03], [-7.65, 0.81, 18.28], [-4.6, -0.89, 7.16], [-3.07, -1.77, 9.29], [-4.6, -2.65, 10.45], [-4.6, -0.88, 11.59], [-3.06, -1.77, 13.74], [-4.6, -0.89, 15.93], [-4.59, -2.63, 17.11], [-2.99, -1.73, 18.16], [-6.13, 1.77, 7.16], [-4.6, 0.88, 9.29], [-6.13, -0.0, 10.45], [-6.13, 1.77, 11.59], [-4.6, 0.88, 13.74], [-6.14, 1.78, 15.94], [-6.13, -0.0, 17.06], [-4.57, 0.88, 18.19], [-7.66, 4.42, 7.16], [-6.13, 3.54, 9.29], [-7.66, 2.65, 10.45], [-6.13, -3.54, 11.59], [-6.13, 3.54, 13.74], [-7.64, 4.42, 15.93], [-7.65, 2.64, 17.09], [-6.19, 3.55, 18.31], [-3.06, 1.77, 7.16], [-1.53, 0.88, 9.29], [-3.07, -0.0, 10.45], [-3.07, 1.77, 11.59], [-1.53, 0.88, 13.74], [-3.09, 1.77, 15.91], [-3.04, 0.01, 16.99], [-1.52, 0.93, 18.27], [-4.6, 4.42, 7.16], [-3.07, 3.54, 9.29], [-4.6, 2.65, 10.45], [-4.6, 4.42, 11.59], [-3.06, 3.54, 13.74], [-4.61, 4.43, 15.94], [-4.62, 2.67, 17.08], [-3.08, 3.57, 18.19], [-9.19, -3.54, 7.16], [-7.66, -4.42, 9.29], [-0.0, -0.0, 10.45], [-9.2, -3.54, 11.59], [-7.66, -4.42, 13.74], [-9.2, -3.56, 15.9], [-9.19, -5.3, 17.08], [-9.18, 3.54, 18.18], [-1.53, 4.42, 7.16], [-9.2, -1.77, 9.29], [-1.53, 2.65, 10.45], [-1.53, 4.42, 11.59], [-9.19, -1.77, 13.74], [-1.54, 4.42, 15.88], [-1.58, 2.64, 17.01], [-9.24, -1.83, 18.05], [-3.06, 7.08, 7.16], [-1.53, 6.19, 9.29], [-3.07, 5.31, 10.45], [-1.53, -0.88, 11.59], [-1.53, 6.19, 13.74], [-1.51, -0.87, 15.9], [-3.04, 5.32, 17.0], [-1.47, 6.2, 18.14], [-4.84, -1.9, 33.16], [-7.07, -1.95, 32.6], [-8.78, -3.84, 31.94], [-6.52, -3.76, 31.38], [-6.51, -1.35, 30.43], [-4.24, -1.25, 29.78], [-5.93, -3.12, 29.15], [-8.21, -3.21, 28.48], [-4.83, -1.9, 27.6], [-7.11, -2.0, 26.95], [-8.79, -3.86, 26.28], [-6.52, -3.76, 25.62], [-6.53, -1.35, 24.73], [-4.22, -1.27, 24.12], [-5.9, -3.17, 23.53], [-8.26, -3.15, 22.86], [-4.78, -2.03, 22.03], [-6.97, -1.88, 21.66], [-8.71, -3.59, 20.53], [-6.32, -3.46, 20.22], [-9.74, 2.34, 33.16], [-1.24, -0.36, 32.6], [-4.49, 5.71, 31.94], [-2.23, 5.79, 31.38], [-0.69, 0.24, 30.43], [-9.14, 2.99, 29.78], [-1.64, 6.43, 29.15], [-3.92, 6.34, 28.48], [-9.73, 2.34, 27.6], [-1.28, -0.41, 26.95], [-4.5, 5.7, 26.28], [-2.23, 5.79, 25.62], [-0.72, 0.27, 24.73], [-9.17, 3.0, 24.1], [-1.62, 6.45, 23.42], [-3.88, 6.32, 22.75], [-9.8, 2.54, 21.9], [-1.13, -0.6, 21.11], [-4.71, 5.64, 20.62], [-2.62, 5.31, 20.13], [-3.92, 3.94, 33.16], [-6.15, 3.88, 32.6], [-7.86, 2.0, 31.94], [-5.6, 2.08, 31.38], [-5.59, 4.49, 30.43], [-3.32, 4.59, 29.78], [-5.01, 2.72, 29.15], [-7.29, 2.62, 28.48], [-3.91, 3.93, 27.6], [-6.19, 3.84, 26.95], [-7.87, 1.98, 26.28], [-5.6, 2.08, 25.62], [-5.53, 4.45, 24.74], [-3.22, 4.52, 24.01], [-4.96, 2.67, 23.43], [-7.3, 2.63, 22.77], [-3.77, 3.88, 21.8], [-6.01, 3.66, 21.3], [-8.06, 2.26, 20.53], [-5.92, 1.74, 20.14], [-7.29, 0.22, 33.16], [-9.52, 0.17, 32.6], [-2.04, 3.59, 31.94], [-8.97, -1.64, 31.38], [-8.96, 0.78, 30.43], [-6.69, 0.87, 29.78], [-8.38, -1.0, 29.15], [-1.47, 4.22, 28.48], [-7.28, 0.22, 27.6], [-9.56, 0.12, 26.95], [-2.05, 3.57, 26.28], [-8.97, -1.64, 25.62], [-9.0, 0.79, 24.77], [-6.72, 0.86, 24.05], [-8.43, -0.91, 23.46], [-1.39, 4.25, 22.59], [-7.41, 0.36, 21.76], [-9.74, 0.41, 21.04], [-1.56, 3.39, 20.41], [-8.42, -1.25, 20.21], [-1.46, 1.81, 33.16], [-3.7, 1.76, 32.6], [-5.41, -0.13, 31.94], [-3.15, -0.05, 31.38], [-3.14, 2.37, 30.43], [-0.87, 2.46, 29.78], [-2.56, 0.59, 29.15], [-4.84, 0.5, 28.48], [-1.46, 1.81, 27.6], [-3.74, 1.72, 26.95], [-5.42, -0.14, 26.28], [-3.14, -0.05, 25.62], [-3.17, 2.34, 24.77], [-0.95, 2.52, 24.07], [-2.58, 0.6, 23.4], [-4.86, 0.45, 22.73], [-1.48, 1.63, 21.74], [-3.87, 1.75, 21.16], [-5.32, -0.37, 20.56], [-3.09, -0.07, 20.15]], "relaxed_positions_A": [[-7.66, -0.89, 7.16], [-6.13, -1.77, 9.29], [-7.66, -2.65, 10.45], [-7.66, -0.88, 11.59], [-6.13, -1.77, 13.74], [-7.64, -0.9, 15.91], [-7.64, -2.68, 17.04], [-6.17, -1.77, 18.29], [-9.19, 1.77, 7.16], [-7.66, 0.88, 9.29], [-9.2, -0.0, 10.45], [-9.2, 1.77, 11.59], [-7.66, 0.88, 13.74], [-9.17, 1.77, 15.94], [-9.17, -0.03, 17.04], [-7.65, 0.81, 18.28], [-4.6, -0.89, 7.16], [-3.07, -1.77, 9.29], [-4.6, -2.65, 10.45], [-4.6, -0.88, 11.59], [-3.06, -1.77, 13.74], [-4.6, -0.89, 15.95], [-4.6, -2.64, 17.14], [-3.0, -1.74, 18.2], [-6.13, 1.77, 7.16], [-4.6, 0.88, 9.29], [-6.13, -0.0, 10.45], [-6.13, 1.77, 11.59], [-4.6, 0.88, 13.74], [-6.14, 1.78, 15.95], [-6.12, -0.01, 17.07], [-4.57, 0.88, 18.2], [-7.66, 4.42, 7.16], [-6.13, 3.54, 9.29], [-7.66, 2.65, 10.45], [-6.13, -3.54, 11.59], [-6.13, 3.54, 13.74], [-7.64, 4.42, 15.94], [-7.66, 2.64, 17.09], [-6.19, 3.54, 18.31], [-3.06, 1.77, 7.16], [-1.53, 0.88, 9.29], [-3.07, -0.0, 10.45], [-3.07, 1.77, 11.59], [-1.53, 0.88, 13.74], [-3.08, 1.77, 15.92], [-3.04, 0.01, 17.01], [-1.51, 0.94, 18.29], [-4.6, 4.42, 7.16], [-3.07, 3.54, 9.29], [-4.6, 2.65, 10.45], [-4.6, 4.42, 11.59], [-3.06, 3.54, 13.74], [-4.61, 4.43, 15.97], [-4.62, 2.66, 17.09], [-3.08, 3.55, 18.22], [-9.19, -3.54, 7.16], [-7.66, -4.42, 9.29], [-0.0, -0.0, 10.45], [-9.2, -3.54, 11.59], [-7.66, -4.42, 13.74], [-9.19, -3.57, 15.91], [-9.19, -5.3, 17.1], [-9.19, 3.53, 18.21], [-1.53, 4.42, 7.16], [-9.2, -1.77, 9.29], [-1.53, 2.65, 10.45], [-1.53, 4.42, 11.59], [-9.19, -1.77, 13.74], [-1.54, 4.41, 15.89], [-1.58, 2.64, 17.03], [-9.23, -1.85, 18.08], [-3.06, 7.08, 7.16], [-1.53, 6.19, 9.29], [-3.07, 5.31, 10.45], [-1.53, -0.88, 11.59], [-1.53, 6.19, 13.74], [-1.51, -0.87, 15.93], [-3.03, 5.31, 17.02], [-1.45, 6.18, 18.18], [-4.84, -1.88, 33.2], [-7.07, -1.93, 32.65], [-8.78, -3.81, 31.98], [-6.52, -3.73, 31.43], [-6.51, -1.32, 30.48], [-4.24, -1.23, 29.83], [-5.93, -3.09, 29.19], [-8.21, -3.19, 28.52], [-4.83, -1.88, 27.65], [-7.11, -1.97, 27.0], [-8.79, -3.83, 26.33], [-6.52, -3.73, 25.67], [-6.54, -1.32, 24.79], [-4.25, -1.23, 24.17], [-5.92, -3.14, 23.58], [-8.28, -3.12, 22.88], [-4.83, -2.01, 22.07], [-7.01, -1.9, 21.61], [-8.75, -3.51, 20.52], [-6.32, -3.52, 20.25], [-9.74, 2.37, 33.2], [-1.24, -0.33, 32.65], [-4.49, 5.74, 31.98], [-2.23, 5.82, 31.43], [-0.69, 0.27, 30.48], [-9.14, 3.02, 29.83], [-1.64, 6.46, 29.19], [-3.92, 6.37, 28.52], [-9.73, 2.37, 27.65], [-1.29, -0.38, 27.0], [-4.5, 5.73, 26.33], [-2.23, 5.82, 25.67], [-0.72, 0.31, 24.77], [-9.19, 3.04, 24.14], [-1.65, 6.51, 23.45], [-3.91, 6.33, 22.79], [-9.8, 2.6, 21.88], [-1.15, -0.57, 21.16], [-4.76, 5.65, 20.66], [-2.68, 5.36, 20.11], [-3.92, 3.96, 33.2], [-6.15, 3.91, 32.65], [-7.86, 2.03, 31.98], [-5.6, 2.1, 31.43], [-5.59, 4.52, 30.48], [-3.32, 4.61, 29.83], [-5.01, 2.75, 29.19], [-7.29, 2.65, 28.52], [-3.91, 3.96, 27.65], [-6.19, 3.87, 27.0], [-7.88, 2.01, 26.33], [-5.6, 2.11, 25.67], [-5.54, 4.49, 24.77], [-3.22, 4.55, 24.06], [-4.98, 2.71, 23.47], [-7.32, 2.65, 22.81], [-3.76, 3.91, 21.82], [-6.0, 3.64, 21.32], [-8.03, 2.21, 20.57], [-5.91, 1.73, 20.12], [-7.29, 0.25, 33.2], [-9.52, 0.2, 32.65], [-2.04, 3.62, 31.98], [-8.97, -1.61, 31.43], [-8.97, 0.8, 30.48], [-6.69, 0.9, 29.83], [-8.38, -0.97, 29.19], [-1.47, 4.25, 28.52], [-7.28, 0.25, 27.65], [-9.56, 0.15, 27.0], [-2.05, 3.6, 26.33], [-8.97, -1.61, 25.67], [-9.0, 0.83, 24.79], [-6.7, 0.89, 24.1], [-8.41, -0.89, 23.5], [-1.38, 4.29, 22.66], [-7.37, 0.34, 21.81], [-9.78, 0.47, 21.1], [-1.6, 3.48, 20.46], [-8.51, -1.17, 20.24], [-1.47, 1.84, 33.2], [-3.7, 1.79, 32.65], [-5.41, -0.1, 31.98], [-3.15, -0.02, 31.43], [-3.14, 2.4, 30.48], [-0.87, 2.49, 29.83], [-2.56, 0.62, 29.19], [-4.84, 0.53, 28.52], [-1.46, 1.84, 27.65], [-3.74, 1.74, 27.0], [-5.42, -0.11, 26.33], [-3.15, -0.02, 25.67], [-3.16, 2.36, 24.79], [-0.95, 2.56, 24.12], [-2.56, 0.62, 23.43], [-4.84, 0.49, 22.77], [-1.51, 1.66, 21.72], [-3.88, 1.79, 21.19], [-5.31, -0.36, 20.59], [-3.1, -0.06, 20.17]], "largest_force_eV_per_A": 0.033}, "run_times": ["structure search with the learned potential PET-MAD and D3 (180 atoms): 212 s on 16 vCPUs (Intel Xeon).", "r²SCAN+rVV10 relaxation of a slab in our DFT code, 3 runs (80 to 180 atoms): 78 to 305 s each on 16 vCPUs (AMD EPYC).", "r²SCAN+rVV10 single point of a slab in our DFT code, 3 runs (80 to 180 atoms): 92 to 447 s each on 16 vCPUs (AMD EPYC)."]}